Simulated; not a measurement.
{"material": "amorphous SiO₂/largely crystalline HfO₂ with an oxide layer of Cs", "family": "dipole layers between amorphous silica and largely crystalline hafnia", "design": {"dopant": "Cs", "codopant": null, "share": 50}, "added_cations_1e14_per_cm2": {"Cs": 7.26}, "method": "Learned potentials made this structure. NEP89 quenched the two films, and PET-MAD relaxed them, and then, with every mass set to 25 u, melted the middle of the stack at 5000 K, held it at 3200 K for 4.5 ps, cooled it to 1400 K in 9 ps and then to 100 K, and relaxed it. r²SCAN at 500 eV (PAW, Γ point, dipole correction) then relaxed it for up to 12 steps, towards 0.12 eV/Å. Atoms tagged 0 stayed where the potentials put them, and those tagged 2 moved as one body. The undoped stacks' and crystalline oxides' values were calculated beforehand in the DFT code, with the same PAW files. A threshold shift is the vacuum step of a blank, which is the same stack with a layer of HfO₂, less this stack's.", "check_against_measurements": "This method missed its check: for six elements, differences between mean shifts were 0.32 V off, where 0.25 was allowed and predicting no change gives 0.44. That supports a large change's direction, and not its size. The other quantities are unchecked. No measured shift was compared for Cs.", "limits": "There is no silicon channel, gate metal or fixed charge, and the layer was put at the interface by hand. The potentials have no explicit long-range electrostatics. PET-MAD's energies favour large dipoles more than r²SCAN's do, so it probably exaggerates differences between layers. The slab's free faces can set its gap. The melt's height is fixed by an assumed volume for each oxide, which the added thickness mostly repeats.", "note": "This is one small glass. Its step scatters from glass to glass by 0.6 to 1.2 V, depending on the layer, so only the mean of many is a prediction. A state's shares are as the DFT code divides it among the atoms, and another division would give other shares.", "zero_of_the_shifts": "The blank only adds HfO₂ to HfO₂, which should shift nothing, yet its vacuum step lies 0.26 ± 0.05 V from that of the stack with no layer, for an unknown cause. So the zero of these shifts is unsure by about that much, and those from the blank were mostly more negative than the measured ones.", "threshold_shift_of_all_cells_V": {"mean": -2.41, "standard_error": 0.131, "cells": 118, "mean_from_the_stack_with_no_layer": -2.133}, "r2SCAN": {"vacuum_step_hafnia_less_silica_eV": -1.972, "slab_gap_eV": 2.71, "highest_filled_state_shares": {"O": 0.92, "Si": 0.05, "Hf": 0.0, "Cs": 0.03}, "lowest_empty_state_shares": {"O": 0.39, "Si": 0.0, "Hf": 0.6, "Cs": 0.02}, "threshold_shift_V": 0.558, "largest_force_left_eV_per_angstrom": 0.128, "dopants": {"Cs": {"effective_coordination_number": 5.15, "oxygen_bond_angstrom": 3.089, "share_of_its_oxygens_on_Si": 0.52, "share_of_its_oxygens_on_Hf": 0.48}}, "Si_O_Si_bridges": 46, "oxygens_on_one_Si": 4, "O_O_bonds": 0}, "structure_from_the_learned_potentials": {"cell_angstrom": [10.5, 10.5, 30.0], "elements": "O O O O O Si Si O Si Si Si O Si Si O O O Si O Si Si O O Si Si Si O O O O O Si O O O O O O O O Si O O O Si O O O O O O O O Si O O O Si Si O Si Si Si O Si O Si O O O O O Hf O O O Hf O Hf O O O O O O O Hf O O O Hf Hf O O O O Hf O O O O O O Hf Hf O Hf O Hf O O Hf O O Hf Hf O O Hf O Hf O Hf O Hf O Hf O O Hf O Hf O O Hf O O O O O O O Hf Hf O Cs O O Cs O Cs Cs Cs Cs Cs Cs", "tags": "101011000000111100101101001100010011001110100001010111001011010010110110211222221212112212212221212111111112222111222112211211122212121221211211111111111111", "positions_angstrom": [[9.762, 7.606, 10.42], [6.463, 9.793, 5.037], [8.202, 6.101, 11.981], [7.145, 3.904, 5.418], [5.907, 4.796, 12.348], [9.314, 0.875, 8.786], [5.062, 9.721, 5.875], [4.737, 3.018, 5.961], [2.286, 0.317, 5.955], [1.471, 7.931, 7.224], [6.609, 5.971, 8.31], [3.157, 4.156, 7.691], [0.823, 7.029, 13.514], [9.611, 6.137, 11.122], [1.226, 8.227, 8.786], [7.472, 2.617, 12.385], [5.326, 6.929, 7.936], [5.747, 4.28, 6.153], [2.272, 7.751, 12.905], [3.699, 2.698, 7.151], [0.296, 8.775, 9.947], [5.348, 3.106, 10.57], [3.79, 0.089, 5.319], [6.034, 3.108, 12.053], [8.681, 3.822, 5.986], [6.807, 9.943, 8.305], [9.884, 10.082, 9.596], [3.86, 8.614, 10.864], [4.597, 8.189, 5.766], [6.177, 4.528, 7.704], [0.676, 4.201, 8.33], [4.102, 2.334, 9.873], [8.748, 3.639, 7.606], [8.982, 10.395, 5.098], [0.249, 6.01, 12.258], [6.695, 5.819, 9.899], [1.889, 9.407, 6.667], [8.011, 6.479, 7.59], [9.698, 2.262, 9.55], [7.674, 0.724, 8.816], [2.189, 4.432, 9.009], [4.516, 2.015, 8.37], [4.915, 2.04, 12.868], [9.978, 0.842, 7.314], [9.97, 1.032, 5.698], [5.452, 10.163, 7.414], [8.366, 7.775, 5.275], [2.653, 3.06, 9.923], [2.732, 6.909, 6.972], [1.264, 9.338, 11.131], [0.962, 0.732, 5.091], [3.202, 10.25, 12.805], [3.93, 0.941, 10.684], [2.632, 8.946, 11.894], [9.45, 2.54, 5.339], [2.49, 1.681, 6.828], [5.976, 7.444, 11.788], [7.912, 9.303, 5.616], [5.47, 8.776, 10.992], [6.344, 9.096, 9.653], [9.066, 6.73, 6.33], [6.66, 5.987, 11.496], [4.341, 6.862, 6.626], [4.889, 5.607, 5.721], [4.454, 0.627, 12.179], [9.337, 5.275, 5.648], [9.75, 3.779, 8.902], [5.696, 10.05, 12.034], [0.046, 7.358, 6.66], [2.307, 5.665, 9.941], [9.448, 4.876, 10.09], [7.828, 9.237, 7.25], [9.681, 9.364, 23.423], [9.548, 5.636, 21.276], [4.301, 2.283, 21.364], [0.294, 0.614, 23.143], [7.013, 7.613, 24.514], [5.861, 2.364, 24.953], [4.422, 2.362, 23.433], [3.053, 9.355, 24.895], [1.88, 9.646, 20.432], [0.609, 5.864, 24.959], [2.372, 2.354, 16.254], [5.862, 5.867, 24.953], [5.627, 4.257, 20.036], [9.715, 2.505, 21.333], [7.014, 4.114, 24.519], [3.052, 5.858, 24.907], [8.629, 3.899, 19.319], [0.295, 4.112, 23.146], [9.678, 2.364, 23.426], [0.23, 4.026, 20.553], [3.016, 0.612, 22.948], [5.542, 4.112, 23.137], [3.053, 2.354, 24.912], [4.354, 9.317, 21.381], [9.68, 5.864, 23.422], [7.017, 2.103, 20.81], [0.61, 2.361, 24.963], [0.486, 3.587, 18.559], [3.445, 0.817, 18.89], [8.648, 2.154, 16.656], [4.385, 9.17, 16.82], [5.458, 7.692, 20.764], [8.808, 7.528, 20.614], [6.939, 9.072, 20.539], [0.103, 9.557, 19.256], [5.543, 7.61, 23.128], [4.424, 5.86, 23.432], [3.019, 7.6, 22.947], [8.3, 2.368, 24.891], [3.266, 9.343, 18.303], [7.068, 6.424, 20.595], [4.261, 6.086, 21.374], [1.762, 7.609, 24.532], [1.76, 4.109, 24.539], [8.269, 4.114, 22.934], [3.797, 7.688, 19.425], [2.301, 7.375, 20.888], [8.269, 0.618, 22.934], [7.01, 0.614, 24.516], [0.478, 7.592, 20.205], [2.89, 0.894, 20.884], [8.3, 9.364, 24.884], [3.701, 4.122, 20.584], [1.871, 2.576, 20.615], [7.829, 0.346, 20.916], [3.017, 4.102, 22.955], [0.61, 9.362, 24.96], [4.426, 9.36, 23.425], [8.746, 0.441, 19.168], [1.762, 0.61, 24.534], [3.345, 3.886, 18.679], [0.297, 7.614, 23.138], [7.382, 4.083, 20.827], [5.862, 9.364, 24.946], [8.301, 5.868, 24.886], [9.492, 9.451, 21.271], [8.271, 7.612, 22.931], [0.586, 0.941, 18.381], [1.418, 8.934, 17.799], [5.54, 0.614, 23.131], [2.137, 2.395, 18.087], [9.403, 2.202, 18.359], [1.38, 6.003, 14.596], [7.34, 9.592, 16.867], [9.07, 8.239, 18.777], [10.281, 8.152, 13.9], [1.195, 10.451, 15.21], [1.877, 5.383, 20.698], [5.696, 2.768, 17.456], [8.667, 10.357, 12.43], [0.405, 6.229, 17.235], [4.182, 6.892, 14.984], [9.03, 4.068, 14.335], [2.316, 3.944, 12.714]]}, "structure_after_r2SCAN": {"cell_angstrom": [10.5, 10.5, 30.0], "elements": "O O O O O Si Si O Si Si Si O Si Si O O O Si O Si Si O O Si Si Si O O O O O Si O O O O O O O O Si O O O Si O O O O O O O O Si O O O Si Si O Si Si Si O Si O Si O O O O O Hf O O O Hf O Hf O O O O O O O Hf O O O Hf Hf O O O O Hf O O O O O O Hf Hf O Hf O Hf O O Hf O O Hf Hf O O Hf O Hf O Hf O Hf O Hf O O Hf O Hf O O Hf O O O O O O O Hf Hf O Cs O O Cs O Cs Cs Cs Cs Cs Cs", "tags": "101011000000111100101101001100010011001110100001010111001011010010110110211222221212112212212221212111111112222111222112211211122212121221211211111111111111", "positions_angstrom": [[9.746, 7.654, 10.363], [6.463, 9.793, 5.037], [8.264, 6.135, 11.972], [7.145, 3.904, 5.418], [6.028, 4.763, 12.329], [9.325, 0.888, 8.79], [5.062, 9.721, 5.875], [4.737, 3.018, 5.961], [2.286, 0.317, 5.955], [1.471, 7.931, 7.224], [6.609, 5.971, 8.31], [3.157, 4.156, 7.691], [0.762, 7.149, 13.546], [9.651, 6.196, 11.092], [1.252, 8.247, 8.784], [7.52, 2.534, 12.237], [5.326, 6.929, 7.936], [5.747, 4.28, 6.153], [2.274, 7.793, 13.027], [3.699, 2.698, 7.151], [0.329, 8.801, 9.944], [5.311, 3.146, 10.562], [3.79, 0.089, 5.319], [6.086, 3.083, 12.001], [8.681, 3.822, 5.986], [6.807, 9.943, 8.305], [9.944, 10.126, 9.606], [3.862, 8.563, 10.923], [4.597, 8.189, 5.766], [6.177, 4.528, 7.704], [0.676, 4.201, 8.33], [4.084, 2.342, 9.872], [8.748, 3.639, 7.606], [8.982, 10.395, 5.098], [0.298, 6.161, 12.224], [6.742, 5.809, 9.892], [1.889, 9.407, 6.667], [8.011, 6.479, 7.59], [9.69, 2.281, 9.549], [7.688, 0.712, 8.825], [2.182, 4.435, 8.992], [4.516, 2.015, 8.37], [4.973, 2.039, 12.849], [9.978, 0.842, 7.314], [9.97, 1.032, 5.698], [5.452, 10.163, 7.414], [8.366, 7.775, 5.275], [2.644, 3.087, 9.933], [2.732, 6.909, 6.972], [1.287, 9.303, 11.163], [0.962, 0.732, 5.091], [3.223, 10.275, 12.805], [3.939, 0.947, 10.676], [2.652, 8.939, 11.96], [9.45, 2.54, 5.339], [2.49, 1.681, 6.828], [6.026, 7.433, 11.766], [7.912, 9.303, 5.616], [5.475, 8.758, 11.0], [6.326, 9.091, 9.644], [9.066, 6.73, 6.33], [6.731, 5.987, 11.491], [4.341, 6.862, 6.626], [4.889, 5.607, 5.721], [4.473, 0.638, 12.166], [9.337, 5.275, 5.648], [9.748, 3.793, 8.904], [5.699, 10.045, 12.02], [0.046, 7.358, 6.66], [2.298, 5.701, 9.875], [9.488, 4.908, 10.09], [7.828, 9.237, 7.25], [9.588, 9.817, 23.252], [9.431, 6.068, 21.088], [4.209, 2.728, 21.193], [0.201, 1.068, 22.972], [6.919, 8.067, 24.343], [5.768, 2.817, 24.782], [4.328, 2.815, 23.262], [2.96, 9.809, 24.725], [1.782, 10.084, 20.241], [0.516, 6.318, 24.788], [2.353, 2.786, 16.111], [5.768, 6.321, 24.782], [5.556, 4.698, 19.857], [9.614, 2.986, 21.146], [6.92, 4.568, 24.348], [2.959, 6.312, 24.736], [8.47, 4.334, 19.06], [0.201, 4.566, 22.976], [9.585, 2.818, 23.255], [0.187, 4.484, 20.379], [2.923, 1.066, 22.777], [5.448, 4.565, 22.966], [2.96, 2.808, 24.741], [4.239, 9.779, 21.201], [9.587, 6.318, 23.251], [6.945, 2.556, 20.665], [0.516, 2.815, 24.792], [0.399, 4.059, 18.39], [3.358, 1.273, 18.73], [8.606, 2.55, 16.471], [4.315, 9.578, 16.761], [5.352, 8.142, 20.599], [8.695, 7.992, 20.463], [6.846, 9.523, 20.457], [-0.01, 9.987, 19.06], [5.45, 8.064, 22.957], [4.331, 6.314, 23.262], [2.926, 8.053, 22.776], [8.207, 2.821, 24.72], [3.128, 9.786, 18.165], [6.961, 6.888, 20.388], [4.19, 6.528, 21.21], [1.668, 8.063, 24.361], [1.666, 4.562, 24.368], [8.176, 4.567, 22.763], [3.66, 8.116, 19.271], [2.172, 7.836, 20.726], [8.176, 1.072, 22.763], [6.917, 1.068, 24.346], [0.351, 8.033, 20.031], [2.806, 1.332, 20.714], [8.207, 9.818, 24.713], [3.642, 4.574, 20.421], [1.791, 3.029, 20.446], [7.748, 0.8, 20.743], [2.924, 4.555, 22.784], [0.517, 9.815, 24.789], [4.333, 9.814, 23.254], [8.638, 0.885, 18.981], [1.668, 1.063, 24.364], [3.267, 4.354, 18.511], [0.204, 8.068, 22.967], [7.327, 4.532, 20.631], [5.768, 9.817, 24.775], [8.208, 6.321, 24.715], [9.415, 9.921, 21.106], [8.178, 8.065, 22.76], [0.517, 1.389, 18.236], [1.288, 9.322, 17.616], [5.446, 1.067, 22.96], [2.053, 2.841, 17.929], [9.315, 2.635, 18.183], [1.131, 6.09, 14.677], [7.2, 10.004, 16.503], [8.908, 8.717, 18.63], [10.251, 8.32, 13.88], [1.278, 10.771, 14.976], [1.798, 5.839, 20.554], [5.646, 3.063, 17.319], [8.656, 10.295, 12.365], [-0.548, 6.592, 16.896], [3.417, 6.444, 16.306], [9.547, 3.793, 13.916], [2.952, 4.8, 12.446]]}, "run_times": ["melt and quench of 2 cells with the learned potential PET-MAD, 64 runs (156 atoms): 2,062 to 5,764 s each on 4 vCPUs (AMD EPYC, Intel Xeon).", "r²SCAN relaxation, 125 runs (156 atoms): 145 to 1,074 s each on 16 vCPUs (AMD EPYC, Intel Xeon).", "HSE06 single point, 4 runs (156 atoms): 440 to 993 s each on 16 vCPUs (AMD EPYC, Intel Xeon)."]}